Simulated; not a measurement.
{"formula": "BaSi2O5", "space_group": "Pnma", "property": "band gap's change with temperature", "method": {"name": "the non-adiabatic theory of Allen, Heine and Cardona, with r²SCAN's electrons and harmonic phonons from displaced atoms in a supercell, and a learned potential's thermal expansion", "program": "VASP 6.6.1, with our DFT code for the Born charges, the electronic permittivity and the expansion's effect on the gap; UPET 0.3.1 for the learned potentials; phonopy 4.13.0 to test the phonons; and our own scripts for the force constants, the longest polar waves, Fröhlich's estimate and the expansion", "known_error": "In our tests on tetrahedral group IV, III–V and II–VI semiconductors, 12 slopes near 300 K were typically 12% off measurement, mostly too gentle, and 15 zero-point shifts 40% off (most against the values in Miglio et al., arXiv:2011.12765), mostly too large in size, but other crystals may err far more: in LiH the method missed nearly all of the gap's measured fall from 0 to 300 K."}, "notes": ["Each shift, and each change of the cell, is from the static crystal, whose atoms are at rest. A band edge's shift is positive upward in energy. The edges' wave vectors are the ground state's, and a real or warm crystal may order its valleys otherwise. Excitons, spin–orbit coupling and the phonons' anharmonicity are left out.", "The thermal expansion is by the quasi-harmonic approximation to first order, in the learned potential PET-OMAD, on a structure that the potential relaxed and DFT didn't. Its strains are put on the cell that is given, and DFT gives their effect on the gap.", "Such potentials' expansions are typically 10 to 20% off measurement, and sometimes far more, and they often err on which axis expands more.", "The phonons were calculated in one supercell, of 64 atoms and with one wave vector for its electrons, and interpolated to a mesh of 6×12×16, with a correction for longer polar waves.", "A broadening of the levels by 20 meV leaves the polar phonons' part of the slope unsure by about 20%, and usually too steep.", "Fröhlich's binding, αħω, is what the field of the polar phonons alone would give a carrier at its band edge, and is only for comparison. Its mass is the square of the mean of √m over directions and over the edge's bands, a polar phonon's energy from the edge.", "A band edge's k is in the reciprocal vectors of the cell that is given.", "The gap at 300 K is the ground state's gap plus the shift, so it has that gap's error.", "The remaining notes are on the crystal's structure and ground state.", "The gap in r²SCAN is typically 20 to 30% too narrow, by our tests."], "caution": "Some of these results are doubtful; see the notes after them.", "structure": {"cell": {"a": 13.56, "b": 7.699, "c": 4.632}, "sites": [["Ba", "4c", 0.0437, 0.25, 0.2155], ["Si", "8d", 0.1834, 0.5481, 0.6378], ["O", "4c", 0.3383, 0.25, 0.0446], ["O", "8d", 0.0865, 0.0374, 0.7618], ["O", "8d", 0.219, 0.0541, 0.3458]], "relaxed_in": "r²SCAN", "starting_structure": "a measured one from the Crystallography Open Database"}, "values": {"slope_at_300_K_meV_per_K": -1.57, "zero_point_shift_meV": -694, "shift_at_300_K_meV": -1005, "change_from_0_to_300_K_meV": -311, "band_gap_at_300_K_in_r²SCAN_eV": 4.49, "by_vibrations_at_a_fixed_lattice": {"slope_at_300_K_meV_per_K": -1.39, "zero_point_shift_meV": -662, "shift_at_300_K_meV": -935}, "by_thermal_expansion": {"slope_at_300_K_meV_per_K": -0.18, "zero_point_shift_meV": -32, "shift_at_300_K_meV": -70}, "valence_edge_at_a_fixed_lattice": {"at": "the zone-boundary point k = (0, 0.5, 0)", "slope_at_300_K_meV_per_K": 0.97, "zero_point_shift_meV": 445, "shift_at_300_K_meV": 641}, "conduction_edge_at_a_fixed_lattice": {"at": "Γ", "slope_at_300_K_meV_per_K": -0.43, "zero_point_shift_meV": -217, "shift_at_300_K_meV": -294}, "frohlich_coupling": {"hole": 9.7, "electron": 3.2}, "frohlich_binding_meV": {"hole": 460, "electron": 151}, "frohlich_mass_m_e": {"hole": 4.5, "electron": 0.48}, "mean_electronic_permittivity": 2.6, "mean_static_permittivity": 7.6, "mean_polar_phonon_meV": 48, "mean_phonon_meV": 59, "rms_displacement_along_one_axis_pm": {"O": {"0 K": 6.1, "300 K": 10.7}, "Si": {"0 K": 4.3, "300 K": 8.0}, "Ba": {"0 K": 3.9, "300 K": 9.9}}, "volume_change_in_a_learned_potential_percent": {"0 K": 0.89, "300 K": 1.92}, "axes_change_at_300_K_in_a_learned_potential_percent": {"a": 0.57, "b": 0.46, "c": 0.87}}, "measured": ["Measured: static permittivity 6.7 (polycrystal, 92% dense, Hakki-Coleman resonator)."], "ground_state": {"method": "r²SCAN", "program": "our DFT code", "energy_above_hull_meV_per_atom": 0, "band_gap_eV": 5.5, "magnetic_order": "none"}, "notes_on_the_results": {"notes": ["Relaxed again for the vibrations, in the same cell, the atoms move by up to 0.03 Å.", "A second learned potential, PET-MAD, gives its own expansion, likewise of a structure that it relaxed, which moves the gap by −32 meV at 0 K and −72 meV at 300 K, with a slope of −0.187 meV/K.", "Halving that mesh moves the shifts at 0 and 300 K by 29 and 8 meV, and the slope by 0.10 meV/K.", "A hole couples so strongly that it may well trap itself, which this theory leaves out.", "In VASP's runs for the vibrations, the gap between the wave vectors of the ground state's edges is 5.48 eV before any shift."]}, "run_times": {"this_property": ["Our DFT code, r²SCAN single point (32 atoms, 24 k-points): 16 s on 4 vCPUs (AMD EPYC).", "Our DFT code, r²SCAN single point, 7 runs (32 atoms, 108 k-points): 14 to 26 s each on 16 vCPUs, summing to 2.0 min.", "Our DFT code, r²SCAN DFPT permittivity and Born charges with their ground state (32 atoms, 24 k-points, further k-points of its own for the field's response): 22 s on 16 vCPUs (AMD EPYC).", "The learned potential PET-OMAD, relaxation, and quasi-harmonic phonons in supercells (32-atom unit cell): 4.7 min on 16 vCPUs (AMD EPYC).", "Our DFT code, r²SCAN single point with band energies, 7 runs (32 atoms, 24 k-points): from 10 s to 13 s (both of those: bands at 25 k-points) on 16 vCPUs (AMD EPYC), summing to 83 s.", "The learned potential PET-MAD, relaxation, and quasi-harmonic phonons in supercells (32-atom unit cell): 6.2 min on 16 vCPUs (AMD EPYC)."]}}